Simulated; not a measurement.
{"formula": "CaYAuSe3", "space_group": "Pnma", "property": "electric field gradients and quadrupole couplings", "method": {"name": "r²SCAN", "program": "dft", "known_error": "These runs use's own PAW data, which differ from the ground state's."}, "notes": ["The gradients are for atoms at rest. Vzz is the tensor's principal value of largest size. A coupling is the size of eQVzz/h, for the isotope's tabulated quadrupole moment Q (Stone, IAEA, INDC(NDS)-0833, 2021). A site's number counts its element's sites in the structure's order.", "Spin–orbit coupling is left out, which can move the gradients at and beside Au. In our tests it moved some heavy elements' by next to nothing, and Bi's in Bi₂Se₃ by over half."], "caution": "Some of these results are doubtful; see the notes after them.", "structure": {"cell": {"a": 13.516, "b": 4.033, "c": 10.853}, "sites": [["Ca", "4c", 0.2234, 0.25, 0.0551], ["Y", "4c", 0.0065, 0.25, 0.3247], ["Au", "4c", 0.014, 0.25, 0.9063], ["Se", "4c", 0.1121, 0.25, 0.5566], ["Se", "4c", 0.3584, 0.25, 0.7386], ["Se", "4c", 0.3621, 0.25, 0.3712]], "relaxed_in": "r²SCAN", "starting_structure": "a calculated one from the Open Quantum Materials Database"}, "values": {"sites": {"Ca": {"Vzz_1e21_V_per_m2": 1.49, "asymmetry": 0.76, "isotope": "43Ca", "quadrupole_coupling_size_MHz": 1.47, "highest_NQR_line_MHz": 0.297}, "Y": {"Vzz_1e21_V_per_m2": -1.08, "asymmetry": 0.96}, "Au": {"Vzz_1e21_V_per_m2": 19.1, "asymmetry": 0.1, "Vzz_axis": "at 73° to its shortest bond (to Se)", "isotope": "197Au", "quadrupole_coupling_size_MHz": 253, "highest_NQR_line_MHz": 127}, "Se1": {"Vzz_1e21_V_per_m2": -3.2, "asymmetry": 0.21}, "Se2": {"Vzz_1e21_V_per_m2": 19.1, "asymmetry": 0.05}, "Se3": {"Vzz_1e21_V_per_m2": -20.2, "asymmetry": 0.79}}}, "ground_state": {"method": "r²SCAN", "program": "dft", "energy_above_hull_meV_per_atom": 68, "magnetic_order": "none"}, "notes_on_the_results": {"notes": ["Among the atoms of Au, Vzz lies along 2 different directions.", "By Löwdin's projections in the DFT code, Au's d orbitals hold 9.73 electrons, and dxy + dx²−y² − (dxz + dyz)/2 − dz² is −0.01, with z along the axis of Vzz. These counts move charge from anions to cations, so they compare only between sites with like neighbours, and to about 0.03 electron. A positive imbalance makes Vzz more positive, but uneven p orbitals, which aren't counted, often outweigh it.", "The gradient at Au is less sure than the known error says. Those of linear gold(I) were 11 to 38% too small, and those of square-planar gold(III) up to 1.9 mm/s off, most of all where the measured one is near zero.", "Where the asymmetry is near 1, Vzz's sign and axis say little.", "The remaining notes are on the crystal's structure and ground state.", "At its size, the gap in r²SCAN is typically 20 to 40% too narrow, by our tests, and can be under half the real one."]}, "run_times": {"this_property": ["r²SCAN single point with electric field gradients (24 atoms, 72 k-points): 2.1 min on 4 vCPUs (Intel Xeon).", "r²SCAN single point (24 atoms, 72 k-points): 44 s on 16 vCPUs (Intel Xeon).", "Together these used 20 vCPU-minutes."]}}